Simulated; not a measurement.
{"formula": "Ba2BiTaO6", "space_group": "R-3", "property": "band gap under pressure", "method": {"name": "r²SCAN, from cells of slightly less and more volume with the shape and atoms relaxed, at 0 K", "program": "dft", "known_error": "In our tests of r²SCAN on nine mostly stiff crystals without moments, the gap's dE/d ln V was on average 1.0 eV from the measured one and its dE/dP 7 meV per GPa, though a soft crystal's error per GPa can be many times that."}, "notes": ["The slopes leave out spin–orbit coupling, which can change them.", "The remaining notes are on the crystal's structure and ground state.", "With spin–orbit coupling a gap in r²SCAN is usually too narrow, so it needn't be nearer the real one than the gap without."], "caution": "Some of these results are doubtful; see the notes after them.", "structure": {"cell": {"a": 6.094, "c": 14.717}, "sites": [["Ba", "6c", 0, 0, 0.2511], ["Bi", "3a", 0, 0, 0], ["Ta", "3b", 0, 0, 0.5], ["O", "18f", 0.03, 0.4618, 0.2445]], "relaxed_in": "r²SCAN", "starting_structure": "a calculated one from the Materials Project"}, "values": {"gap_slope_with_pressure_meV_per_GPa": -21.6, "gap_slope_with_log_volume_eV": 2.94, "least_direct_gap_slope_with_log_volume_eV": 2.95, "hydrostatic_bulk_modulus_GPa": 136}, "ground_state": {"method": "r²SCAN", "program": "dft", "energy_above_hull_meV_per_atom": 10, "band_gap_eV": 2.91, "band_gap_with_spin_orbit_eV": 2.32, "magnetic_order": "none"}, "notes_on_the_results": {"notes": ["With 2% less and more volume (steps of 0.02 in ln V), and the shape and atoms relaxed, the pressure changes by +2.83 and −2.60 GPa, which is a bulk modulus of 136 GPa. Each 1% of volume changes a by 0.29% and c by 0.42%.", "The r²SCAN gap changes by −62 meV when squeezed and by +55 meV when stretched, so dE/d ln V is 2.94 eV and dE/dP is −21.6 meV per GPa.", "The least direct gap changes by −63 meV when squeezed and by +55 meV when stretched, so its dE/d ln V is 2.95 eV and its dE/dP is −21.7 meV per GPa.", "Its elastic constants didn't settle whether the structure is mechanically stable, and these results are for it with its symmetry kept.", "The remaining notes are on the crystal's structure and ground state.", "Without spin–orbit coupling, a wide gap in r²SCAN of an oxide of Bi is typically within about 10% of the measured edge of absorption."]}, "run_times": {"this_property": ["r²SCAN relaxation in a fixed cell, 5 runs (10 atoms, 6×6×6 k-mesh): from 7 s (1 step) to 11 s (4 steps) on 16 vCPUs (AMD EPYC), summing to 44 s.", "r²SCAN single point with band energies, 3 runs (10 atoms, 4×4×4 k-mesh, bands at 43 k-points): 10 to 12 s each on 4 vCPUs (AMD EPYC), summing to 34 s.", "Together these used 14 vCPU-minutes."]}}